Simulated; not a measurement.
{"formula": "Y5SnSi2", "space_group": "I4/mcm", "property": "altermagnetism and spin splitting", "method": {"name": "r²SCAN", "program": "dft", "known_error": "Its classing of a given order agreed with a second analysis for all 137 antiferromagnets in our tests, so it is as sure as the calculated order and structure."}, "notes": ["The values leave out spin–orbit coupling."], "caution": "The crystal's structure or ground state is in some doubt; see the notes after the results.", "structure": {"cell": {"a": 7.795, "c": 13.648}, "sites": [["Y", "4c", 0, 0, 0], ["Y", "16l", 0.1605, 0.6605, 0.14], ["Sn", "4a", 0, 0, 0.25], ["Si", "8h", 0.3595, 0.8595, 0]], "relaxed_in": "r²SCAN", "starting_structure": "a calculated one from the Alexandria database"}, "values": {"is_altermagnet": false, "largest_spin_moment_within_a_sphere_μB": 0.17}, "ground_state": {"method": "r²SCAN", "program": "dft", "energy_above_hull_meV_per_atom": 16, "magnetic_order": "antiferromagnetic", "kind_of_order_is_decided_in_this_method": false}, "notes_on_the_results": {"notes": ["In the calculated order, spins are parallel out to 3.59 Å, and opposed in all of the Y2–Y2 pairs at 3.82 Å and in none at 3.91 Å. An element's sites are numbered as they come in the structure. The real crystal's pattern can be another.", "It isn't an altermagnet, since a translation takes one spin's atoms to the other's, which makes the two spins' bands the same at every k-point. None of the orders that were searched is one.", "The remaining notes are on the crystal's structure and ground state.", "The magnetic order is undecided, since the lowest states are too close to rank with confidence. DFT often gives a metal weak moments that the real one lacks, so this one's may not be real."]}}